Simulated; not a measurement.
{"formula": "SrMgIn2Ga2", "space_group": "P-3m1", "property": "relaxed structure and formation energy", "method": {"name": "r²SCAN", "program": "dft", "known_error": "On alloys and other crystals with few anions or none in our tests, it missed measured formation enthalpies by 0.05 eV per atom and volumes by 1.5% on average. Its competing phases and elements may have used any of our builds. Put on one zero, their energies agreed within 0.13 meV per atom in nine of ten, but about one magnetic run in fifty ended in another state."}, "notes": ["The hull is built from a list of measured and predicted phases of these elements, in the same method. Most of those were relaxed by a learned potential and then loosely by DFT, which in a few left the potential's cell as it was.", "The states at the Fermi level are averaged over about 0.1 eV.", "Our list of phases has no other structure of this formula, so none was compared."], "values": {"formation_energy_eV_per_atom": -0.32, "energy_above_hull_meV_per_atom": 88, "cohesive_energy_eV_per_atom": 2.65, "band_gap_eV": 0.0, "states_at_fermi_level_per_eV_per_atom": 0.43, "unenhanced_sommerfeld_coefficient_mJ_per_K2_per_mol_of_atoms": 1.01, "density_g_per_cm3": 5.46, "volume_Å3_per_atom": 24.39, "magnetic_order": "none", "dimensions_of_bonding": 3, "is_polar": false, "nearest_neighbours_Å": {"In–Ga": 2.78, "Mg–In": 3.15, "Sr–Ga": 3.49}, "neighbours": {"Sr": "6 Ga at 3.49 Å, 6 In at 3.53 Å and 2 Mg at 3.64 Å", "Mg": "6 In at 3.15 Å, 6 Ga at 3.17 Å and 2 Sr at 3.64 Å", "In": "4 Ga (3 at 2.78 and 1 at 3.00 Å), 3 Mg at 3.15 Å and 3 Sr at 3.53 Å", "Ga": "4 In (3 at 2.78 and 1 at 3.00 Å), 3 Mg at 3.17 Å and 3 Sr at 3.49 Å"}, "lowest_mixture_of_other_formulas": [{"formula": "SrMgIn3", "space_group": "I-4m2", "share_of_atoms": 0.5, "formation_energy_eV_per_atom": -0.444, "structure_is_from": "the Materials Project"}, {"formula": "SrGa4", "space_group": "I4/mmm", "share_of_atoms": 0.333, "formation_energy_eV_per_atom": -0.479, "structure_is_from": "the Materials Project"}, {"formula": "MgInGa", "space_group": "F-43m", "share_of_atoms": 0.1, "formation_energy_eV_per_atom": -0.144, "structure_is_from": "Alexandria"}, {"formula": "MgGa", "space_group": "Cmcm", "share_of_atoms": 0.067, "formation_energy_eV_per_atom": -0.173, "structure_is_by_analogy": true}], "energy_above_that_mixture_meV_per_atom": 88}, "structure": {"cell": {"a": 4.816, "c": 7.285}, "sites": [["Sr", "1a", 0, 0, 0], ["Mg", "1b", 0, 0, 0.5], ["In", "2d", "1/3", "2/3", 0.2979], ["Ga", "2d", "1/3", "2/3", 0.7094]], "relaxed_in": "r²SCAN", "before_relaxation": {"source": "a calculated one from the Alexandria database", "space_group": "P-3m1", "cell": {"a": 4.834, "c": 7.329}, "sites": [["Sr", "1a", 0, 0, 0], ["Mg", "1b", 0, 0, 0.5], ["In", "2d", "1/3", "2/3", 0.3003], ["Ga", "2d", "1/3", "2/3", 0.7375]]}}, "notes_on_the_results": {"notes": ["DFT reaches this structure both by itself and after a learned potential has taken the relaxation's first steps. No distortion of lower symmetry was looked for, except any that an order of spins or orbitals brings, so the crystal may be unstable against one.", "The formation energy is relative to fcc Sr (ferromagnetic in r²SCAN, unlike the real metal; the moments lower that metal by about 8 meV per Sr atom), hcp Mg, tetragonal In and α-Ga.", "No moments survive from a start with parallel spins."]}, "run_times": {"relaxation_and_ground_state": ["The learned potential PET-MAD, first guess at the structure, which DFT may not use (6 atoms): 16 s on 4 vCPUs (AMD EPYC).", "r²SCAN single point, 5 runs (6 atoms): from 8 s (288 k-points, light settings) to 12 s (700 k-points) on 4 vCPUs (AMD EPYC), summing to 55 s.", "r²SCAN relaxation, 2 runs (6 atoms, 5 steps): 12 s (144 k-points) and 15 s (288 k-points) on 4 vCPUs (AMD EPYC).", "r²SCAN single point with band energies (6 atoms, 384 k-points, bands at 190 k-points): 15 s on 4 vCPUs (AMD EPYC).", "Together these used 7.5 vCPU-minutes."]}}